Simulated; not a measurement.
{"formula": "Nb2MoO8", "space_group": "P1", "property": "surface energy and band edges", "of": {"face": "(0 0 1)", "terminations": ["O, with NbO at 0.48 Å beneath it as cut", "O, with NbO at 0.48 Å beneath it as cut"]}, "method": {"name": "r²SCAN on a slab", "program": "dft"}, "notes": ["The cut breaks 13.0 Nb–O (2.18 Å) bonds per nm², for the two new faces together.", "The slab's two sides end in the same planes, but their atoms may lie differently, so its energy and stress are their means, and any pair of numbers has one for each.", "The slab is bare and stoichiometric. A learned potential (PET-OMat) chose its cut.", "The remaining notes are on the crystal's structure and ground state.", "The gap in r²SCAN is typically 20 to 30% too narrow, by our tests."], "caution": "Some of these results are doubtful; see the notes after them.", "values": {"mean_surface_energy_J_per_m2": null, "ionisation_energy_eV": null, "electron_affinity_eV": null}, "structure": {"cell": {"a": 3.855, "b": 3.982, "c": 10.274, "alpha": 89.59, "beta": 79.19, "gamma": 89.85}, "sites": [["Nb", "1a", 0, 0, 0], ["Nb", "1a", 0.3686, 0.1323, 0.2625], ["Mo", "1a", 0.2764, 0.1532, 0.6317], ["O", "1a", 0.1059, 0.0658, 0.8135], ["O", "1a", 0.238, 0.5828, 0.6315], ["O", "1a", 0.2877, 0.0742, 0.4492], ["O", "1a", 0.3681, 0.5784, 0.2603], ["O", "1a", 0.4761, 0.0607, 0.0486], ["O", "1a", 0.7226, 0.0939, 0.6315], ["O", "1a", 0.8936, 0.072, 0.2135], ["O", "1a", 0.9983, 0.5542, 0.0014]], "relaxed_in": "r²SCAN", "starting_structure": "a calculated one from the Alexandria database", "slab": {"atoms": 33, "thickness_A": 30.3, "surface_cell": {"a": 3.85, "b": 3.98, "gamma": 89.8}}}, "ground_state": {"method": "r²SCAN", "program": "dft", "energy_above_hull_meV_per_atom": 14, "magnetic_order": "none"}, "notes_on_the_results": {"notes": ["As cut, the slab has an electric field inside, from a polar cut or from charge that passes between its sides, and it wasn't relaxed. Another termination of this face needn't have one. Such a field tilts a slab's levels, and makes its energy depend on its thickness. So its figures are unreliable, and none is given as a value."], "on_the_method": {"known_error": "None applies, since it gives no value."}}, "run_times": {"this_property": ["The learned potential PET-OMat, first guess at the structure, which DFT may not use (11 atoms): 11 s on 4 vCPUs (Intel Xeon).", "The learned potential PET-OMat, screening and relaxations of candidate slabs, 6 runs (at most 128 atoms): from 83 s (1 face) to 9.2 min (14 faces) on 16 vCPUs, summing to 23 min.", "r²SCAN single point, 21 runs: from 26 s (33 atoms, 36 k-points, cell with vacuum) to 7.2 min (110 atoms, 40 k-points, cell with vacuum) on 16 vCPUs (AMD EPYC), summing to 35 min.", "r²SCAN single point, 7 runs: from 10 s (11 atoms, 84 k-points) to 18 s (22 atoms, 42 k-points) on 4 vCPUs (AMD EPYC), summing to 96 s.", "r²SCAN single point with band energies, 2 runs (11 atoms, bands at 1 k-point): 9 s (50 k-points) and 10 s (60 k-points) on 4 vCPUs (AMD EPYC).", "HSE06 single point with band energies (11 atoms, 60 k-points, bands at 4 k-points): 25 s on 16 vCPUs (AMD EPYC).", "Together these used 15 vCPU-hours.", "These runs were for 8 cuts of its faces together."]}}